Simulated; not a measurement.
{"formula": "Ac3N3Br", "space_group": "R-3", "property": "plasma frequency and Fermi velocity", "method": {"name": "r²SCAN+rVV10", "program": "The DFT code and BoltzTraP2 26.3.1", "known_error": "In our tests on 28 metals, its plasma frequencies missed the measured ones by 13% in the median and were mostly too high, most of all in the magnets Fe and FeSn, at 1.7 and 2.6 times the measured."}, "notes": ["BoltzTraP2 interpolated the bands from 2091 irreducible k-points. The sums over the Fermi surface are at 300 K, without spin–orbit coupling. The plasma frequency is Drude's, unscreened. All electrons are taken to have one mean free path λ, which isn't calculated. Correlations that make electrons heavier are left out.", "These are the figures of the magnetic order that is given, and can change much with that order."], "caution": "Some of these results are doubtful; see the notes after them.", "structure": {"cell": {"a": 7.31, "c": 23.937}, "sites": [["Ac", "18f", 0.0011, 0.3396, 0.3962], ["N", "18f", 0.0015, 0.3306, 0.6243], ["Br", "6c", 0, 0, 0.1667]], "relaxed_in": "r²SCAN+rVV10", "starting_structure": "a calculated one from the Alexandria database"}, "values": {"plasma_frequency_eV": 2.17, "rms_fermi_velocity_1e5_m_per_s": 3.83, "resistivity_times_mean_free_path_1e-16_ohm_m2": 41.8, "lowest_plasma_frequency_eV": 0.04, "highest_plasma_frequency_eV": 2.66, "resistivity_times_mean_free_path_along_best_axis_1e-16_ohm_m2": 27.9, "resistivity_times_mean_free_path_along_worst_axis_1e-16_ohm_m2": null, "spin_polarisation_of_current_percent": -4}, "ground_state": {"method": "r²SCAN+rVV10", "program": "dft", "energy_above_hull_meV_per_atom": 95, "magnetic_order": "ferromagnetic", "kind_of_order_is_decided_in_this_method": false}, "notes_on_the_results": {"notes": ["The plasma frequency is 2.66 eV in the ab plane and 0.04 along c, with a root mean square of 2.17.", "The resistivity times λ is 27.9 × 10⁻¹⁶ Ω m² in the ab plane and 95000 along c, with a harmonic mean of 41.8. A product of over 999 isn't given as a value, since it is only rough, and the k-mesh's noise can make it far too low.", "The mean plasma frequency is 1.51 eV for the majority spin and 1.57 eV for the minority spin, which add in squares. In these sums the two spins have 0.14 and 0.18 states per eV and atom, with root-mean-square velocities of 3.99 and 3.71 × 10⁵ m/s. With one relaxation time, the current's spin polarisation is 4%, in favour of the minority spin.", "A plasma frequency under 0.2 eV may be mostly the k-mesh's noise.", "The remaining notes are on the crystal's structure and ground state.", "The magnetic order is undecided, since the lowest states are too close to rank with confidence. DFT often gives a metal weak moments that the real one lacks, so this one's may not be real."]}, "run_times": {"this_property": ["r²SCAN+rVV10 single point with band energies, 12 runs (14 atoms, 245 k-points, spin-polarised): from 46 s (bands at 36 k-points) to 6.8 min (bands at 697 k-points) on 16 vCPUs, summing to 34 min.", "BoltzTraP2, band interpolation and Boltzmann transport, 5 runs (14 atoms, 7 bands): from 2 s (112 irreducible k-points) to 19 s (2,091 irreducible k-points) on 4 vCPUs (Intel Xeon), summing to 32 s.", "Together these used 9.1 vCPU-hours."]}}